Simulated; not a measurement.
{"formula": "TiVO4", "space_group": "Cm", "property": "spontaneous polarisation and its reversal", "method": {"name": "r²SCAN+U (U = 1.4 eV on Ti and 1 eV on V), by the Berry phase along a path from a relaxed non-polar structure, at 0 K", "program": "The DFT code, with our own scripts for that structure, the path, the branch and the barrier", "known_error": "No measurement tests this route's polarisation, but those of 22 ferroelectric phases were typically 28% from the measured ones in our tests."}, "notes": ["The polarisation by this route is the change from the reference, a non-polar structure halfway to the reversed crystal, on the one branch that the Berry phase follows over 6 points of a path from there to the crystal, which are interpolated and not relaxed. It is the charge that this route carries, and one that moves other atoms, or turns whole molecules, can give another size or the opposite sign.", "The components add as vectors along the cell's oblique axes, and so aren't projections.", "The reference is the top of the path. Another route could be easier.", "The remaining notes are on the crystal's structure and ground state.", "r²SCAN+U can choose the wrong magnetic order, or give one to a crystal that really has none.", "A U can give moments to a compound with one d electron that really has none, as it does the metal SrVO₃, and VO₂, whose ions really pair."], "caution": "Some of these results are doubtful; see the notes after them.", "structure": {"cell": {"a": 10.226, "b": 3.829, "c": 3.694, "beta": 110.49}, "sites": [["Ti", "2a", 0, 0, 0], ["V", "2a", 0.263, 0, 0.7097], ["O", "2a", 0.0526, 0, 0.5463], ["O", "2a", 0.223, 0, 0.214], ["O", "2a", 0.4612, 0, 0.9515], ["O", "2a", 0.8012, 0, 0.7953]], "relaxed_in": "r²SCAN+U (U = 1.4 eV on Ti and 1 eV on V)", "starting_structure": "a calculated one from the Materials Project"}, "values": {"spontaneous_polarisation_μC_per_cm2": null, "switching_barrier_upper_bound_meV_per_atom": 660, "polar_well_depth_upper_bound_meV_per_atom": null, "ideal_switching_field_upper_bound_MV_per_cm": null, "polarisation_by_this_route_μC_per_cm2": 60.8, "its_components_along_the_axes_μC_per_cm2": {"a": -9.3, "c": 56.9}, "quanta_between_branches_μC_per_cm2": {"a": 242, "c": 87.4}, "shifts_along_the_polarisation_Å": {"Ti": 0.04, "V": 0.74, "O1": -0.05, "O2": 0.13, "O3": 0.05, "O4": -0.13}, "reference_band_gap_eV": 0.63, "reference_energy_above_the_crystal_meV_per_atom": null, "reference_structure": {"space_group": "C2/m", "cell": {"a": 6.214, "b": 5.201, "c": 4.6, "beta": 122.44}, "sites": [["Ti", "2a", 0, 0, 0], ["V", "2d", 0, 0.5, 0.5], ["O", "4e", 0.25, 0.25, 0], ["O", "4i", 0.216, 0, 0.4838]]}}, "ground_state": {"method": "r²SCAN+U", "program": "dft", "energy_above_hull_meV_per_atom": 28, "magnetic_order": "ferromagnetic"}, "notes_on_the_results": {"notes": ["The polarisation is given as this route's and not as the crystal's, since a path with a barrier of over 300 meV per atom doesn't show that a field could reverse the crystal.", "Relaxed with its symmetry held, the reference came out 660 meV per atom above the crystal. It is given with its own axes, origin and order of sites.", "The shifts of the crystal's sites run from the reference to the crystal, and are measured from the mean of the O atoms. The largest shift in any direction is 1.22 Å, of V.", "The ideal field, which is too unsure to be given as a value, came out as 348 MV/cm, from the path's steepest slope of the energy against the polarisation, with the whole crystal turning over at once. Real crystals switch at far lower fields, by moving the walls between domains, if they don't break down first.", "The path has a gap at every point that was calculated.", "Another reference, in space group C2/m, lies 709 meV per atom above the crystal. It gives no polarisation, since it came out with no gap, or one under 0.15 eV, which in a magnet may be a failing of the calculation.", "With a U this crystal's electrons have several states, which weren't searched again in the reference. That could therefore lie lower, so its energy, the well's depth and the field aren't given as values. Where a reference slides back into the crystal, it is relaxed again from a symmetric filling of the orbitals, which can leave it tens of meV per atom too high.", "The remaining notes are on the crystal's structure and ground state.", "Another structure of this formula, one from Alexandria in space group C2/m, lies 23 meV per atom below the crystal."]}, "run_times": {"this_property": ["r²SCAN+U relaxation, 5 runs (6 atoms, spin-polarised): from 11 s (294 k-points, 2 steps) to 1.8 min (1,512 k-points, 8 steps) on 16 vCPUs (AMD EPYC), summing to 4.0 min.", "r²SCAN+U single point (6 atoms, 648 k-points, spin-polarised): 29 s on 4 vCPUs (AMD EPYC).", "r²SCAN+U single point with band energies (6 atoms, 648 k-points, bands at 539 k-points, spin-polarised): 13 s on 16 vCPUs (AMD EPYC).", "r²SCAN+U single point with band energies, 2 runs (6 atoms, 648 k-points, spin-polarised): 16 s (bands at 20 k-points) and 23 s (bands at 15 k-points) on 4 vCPUs (AMD EPYC).", "r²SCAN+U single point with Berry-phase polarisation, 6 runs (6 atoms, 10×10×10 k-mesh, spin-polarised): 44 to 81 s each on 16 vCPUs (AMD EPYC), summing to 6.6 min.", "Together these used 3.0 vCPU-hours."]}}